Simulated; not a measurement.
{"formula": "MgFeP2O7", "space_group": "P-1", "property": "altermagnetism and spin splitting", "method": {"name": "r²SCAN+U (U = 2.5 eV on Fe)", "program": "dft", "known_error": "Its classing of a given order agreed with a second analysis for all 137 antiferromagnets in our tests, so it is as sure as the calculated order and structure."}, "notes": ["The remaining notes are on the crystal's structure and ground state.", "In our tests on oxides, the gap in r²SCAN with a U missed measured ones by 0.5 eV on average, and was about as often too wide as too narrow.", "r²SCAN+U can choose the wrong magnetic order, or give one to a crystal that really has none."], "caution": "The crystal's structure or ground state is in some doubt; see the notes after the results.", "structure": {"cell": {"a": 6.145, "b": 6.7, "c": 7.012, "alpha": 77.73, "beta": 64.78, "gamma": 79.95}, "sites": [["Mg", "2i", 0.1946, 0.1619, 0.3814], ["Fe", "2i", 0.4091, 0.3073, 0.6968], ["P", "2i", 0.1426, 0.635, 0.195], ["P", "2i", 0.2661, 0.8195, 0.7435], ["O", "2i", 0.0949, 0.9242, 0.6394], ["O", "2i", 0.0954, 0.7547, 0.9871], ["O", "2i", 0.1123, 0.3299, 0.629], ["O", "2i", 0.2169, 0.4137, 0.167], ["O", "2i", 0.3204, 0.7485, 0.2164], ["O", "2i", 0.4041, 0.6287, 0.6467], ["O", "2i", 0.4455, 0.9607, 0.7274]], "relaxed_in": "r²SCAN+U (U = 2.5 eV on Fe)", "starting_structure": "a calculated one from the Materials Project"}, "values": {"is_altermagnet": false, "largest_spin_moment_within_a_sphere_μB": 3.37}, "ground_state": {"method": "r²SCAN+U", "program": "dft", "energy_above_hull_meV_per_atom": 31, "magnetic_order": "antiferromagnetic"}, "notes_on_the_results": {"notes": ["In the calculated order, spins are parallel out to 3.30 Å, and opposed in all of the Fe–Fe pairs at 5.14 Å and in none at 5.59 Å. The real crystal's pattern can be another.", "It isn't an altermagnet, since a translation takes one spin's atoms to the other's, which makes the two spins' bands the same at every k-point. None of the orders that were searched is one.", "The remaining notes are on the crystal's structure and ground state.", "The crystal lies 31 meV per atom above another structure of this formula, one from the Materials Project in space group P-1 too but with its atoms arranged differently."]}}